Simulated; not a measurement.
{"material": "amorphous As₃₆In₇Se₅₇", "family": "selector and phase-change alloys", "design": {"base": "Se", "second": "As", "second_percent": 36, "third": "In", "third_percent": 7, "fourth": null, "fourth_percent": 0}, "nominal_atomic_percent": {"As": 36.0, "In": 7.0, "Se": 57.0}, "method": "One cell of this glass, which learned potentials quenched from the melt and DFT then relaxed. One cell's values scatter about the glass's. The melts were cooled under a load, which was chosen to bring six trial glasses near their measured densities. So fast a quench leaves more disorder than a real glass has, and the composition may really crystallise or unmix. VASP then calculated the cells in r²SCAN+rVV10 at one k-point, without spin. A cell counts as relaxed if no force is over 0.15 eV/Å. A learned potential proposes how the ions follow a strain or a field, and directions in which it slides are pinned. That can leave one cell's modulus a fifth too high. The moduli are Voigt's averages, an upper bound. Neighbours are counted within 0.4 Å of the sum of their covalent radii but not across four-membered rings, and their means are over the atoms. The mean bond length averages each kind of bond's median. The formation energy is from the elements' crystals and molecules, whose runs had their own cutoff and k-meshes, with no correction. The electrons' responses are plain r²SCAN's. The spectrum is of independent electrons on a finer mesh, with the empty bands raised by HSE06's shift. Tauc's line is fitted where α is 100,000 to 400,000 per cm. The index is at 1550 nm, from that spectrum alone. The index leaves out the defects' absorption, below the Tauc gap or under 0.25 eV in r²SCAN. A nearly gapless cell's index can be a fifth from the others'.", "check_against_measurements": {"summary": "Against measurements on chalcogenide films and glasses, this method's mean error, and its root-mean-square error in a change, were: density 3% low and 4% (32 cases, and 1 with no value); Young's modulus 14% low and 20% (32 cases); index 7% high and 11% (18 cases); dielectric constant κ 4% high and 24% (8 cases, and 2 with no value); Tauc gap 22% low and 29% (27 cases). Over amorphous materials of all sorts, they were 1% high and 2% for 50 bond lengths, and 1% high and 13% for 53 coordination numbers. Between like materials the Tauc gap did no better than predicting no change. There were too few cases to judge dielectric constant κ. No formation energy or thermal conductivity was compared.", "properties": {"density": {"bar": "met", "least_change_taken_as_resolved": "10%"}, "Young's modulus": {"bar": "missed, with an error in a change of 20%, against a bar of 13% and 44% for predicting no change", "least_change_taken_as_resolved": "22%"}, "refractive index": {"bar": "missed, with an error in a change of 11%, against a bar of 3.5% and 22% for predicting no change", "least_change_taken_as_resolved": "13%"}, "mean bond length": {"bar": "missed, with an error in a change of 2.7% among films, against a bar of 2% and 22% for predicting no change", "least_change_taken_as_resolved": "4%"}, "mean coordination number": {"bar": "missed, with an error in a change of 13% (15% among films), against a bar of 10% and 69% for predicting no change", "least_change_taken_as_resolved": "17%"}}, "failed": {"Tauc gap, between like materials": "an error in a change of 29%, against a bar of 9% and 24% for predicting no change"}}, "atoms_in_the_cell": {"As": 35, "In": 7, "Se": 56}, "density_g_per_cm3": 4.624, "youngs_modulus_gpa": 16.783, "mean_coordination": 2.633, "mean_bond_length_angstrom": 2.481, "formation_energy_ev_per_atom": -0.121, "static_dielectric_constant": 13.229, "refractive_index": 2.922, "tauc_gap_ev": 1.405, "bulk_modulus_gpa": 14.442, "shear_modulus_gpa": 6.424, "electronic_dielectric_constant": 8.154, "hse06_gap_between_levels_at_gamma_ev": 1.345, "failures": [], "structure_from_the_learned_potential": {"cubic_cell_side_angstrom": 14.106, "positions_angstrom": {"As": [[7.647, 4.802, 12.866], [12.574, 13.329, 11.04], [3.254, 5.914, 13.522], [11.732, 4.968, 11.552], [2.612, 12.348, 13.882], [9.489, 0.571, 4.531], [1.279, 11.048, 9.077], [0.85, 6.419, 0.05], [13.511, 5.124, 6.631], [9.8, 6.431, 1.257], [2.004, 4.347, 3.279], [5.582, 0.26, 10.127], [9.028, 12.842, 12.78], [9.498, 9.767, 4.15], [13.155, 13.986, 3.855], [4.781, 5.546, 7.052], [11.239, 8.704, 9.113], [8.84, 10.42, 7.614], [10.271, 3.351, 2.722], [1.949, 1.042, 1.477], [3.461, 8.783, 7.476], [6.778, 2.76, 5.377], [3.134, 12.621, 8.394], [8.697, 0.04, 8.98], [11.062, 4.079, 8.282], [2.388, 2.922, 7.54], [2.256, 3.456, 0.94], [3.188, 8.153, 2.643], [8.06, 10.535, 0.882], [2.561, 5.361, 8.144], [10.375, 13.578, 1.465], [13.447, 1.881, 9.281], [12.094, 7.103, 2.144], [7.8, 13.149, 5.617], [4.879, 2.782, 2.263]], "In": [[4.993, 4.428, 10.85], [1.995, 11.566, 5.489], [5.088, 10.993, 3.205], [0.425, 10.451, 2.06], [12.257, 8.437, 12.631], [10.663, 5.818, 5.145], [6.147, 7.966, 13.104]], "Se": [[8.218, 8.646, 2.498], [1.53, 0.331, 13.324], [12.215, 4.15, 3.874], [10.119, 12.801, 10.531], [7.615, 1.494, 10.615], [12.987, 5.25, 9.237], [9.133, 2.563, 5.842], [3.774, 11.84, 11.836], [9.21, 0.866, 13.952], [7.134, 12.568, 3.402], [3.603, 8.23, 12.963], [12.209, 1.001, 1.877], [0.479, 10.164, 6.998], [0.157, 6.972, 11.971], [4.756, 8.75, 4.4], [5.456, 7.609, 8.217], [13.193, 13.61, 8.744], [6.004, 2.991, 12.786], [4.335, 11.062, 6.896], [3.828, 5.916, 3.293], [6.677, 5.952, 0.619], [6.905, 12.577, 9.112], [0.822, 10.803, 13.63], [7.07, 2.185, 3.048], [4.336, 0.598, 1.515], [12.622, 11.72, 3.38], [10.322, 6.837, 11.909], [11.946, 9.212, 0.983], [0.086, 4.113, 0.198], [11.523, 0.063, 5.674], [2.101, 13.871, 6.671], [11.141, 12.16, 13.746], [5.693, 10.605, 0.693], [5.647, 3.776, 8.413], [6.154, 0.645, 6.352], [2.581, 4.881, 11.471], [11.229, 10.392, 7.312], [10.571, 4.213, 0.488], [12.352, 10.139, 10.688], [8.106, 8.885, 5.85], [2.753, 9.242, 9.703], [12.813, 1.531, 11.604], [11.577, 8.18, 4.285], [9.674, 5.88, 7.482], [8.819, 5.388, 3.254], [5.438, 13.448, 12.334], [0.977, 8.363, 3.547], [1.33, 6.408, 6.37], [1.692, 2.094, 9.717], [2.592, 11.971, 3.05], [0.257, 2.911, 6.354], [6.845, 6.285, 11.061], [8.305, 9.45, 12.888], [3.471, 2.721, 4.282], [8.863, 8.958, 9.499], [9.978, 3.735, 10.388]]}}, "structure_relaxed_by_dft": {"cubic_cell_side_angstrom": 14.126, "positions_angstrom": {"As": [[7.533, 4.445, 12.868], [12.614, 13.499, 11.017], [3.339, 6.014, 13.228], [11.827, 4.758, 11.855], [2.874, 12.194, 13.674], [9.596, 0.572, 4.735], [1.053, 10.923, 9.103], [1.053, 6.5, 0.037], [13.491, 4.651, 6.499], [9.779, 6.489, 1.213], [2.108, 4.201, 3.037], [5.415, 0.403, 10.582], [9.196, 12.792, 12.802], [9.389, 9.904, 4.232], [13.264, 0.001, 3.947], [4.766, 5.53, 6.821], [11.206, 8.911, 8.959], [8.453, 10.377, 7.708], [9.696, 3.507, 3.022], [2.228, 1.004, 1.265], [3.252, 8.618, 7.519], [6.94, 2.767, 5.369], [2.836, 12.46, 8.15], [8.426, 0.113, 8.984], [11.215, 4.176, 8.523], [2.537, 2.698, 7.394], [2.542, 3.421, 0.661], [3.169, 8.208, 2.578], [8.155, 10.638, 0.86], [2.452, 5.226, 7.731], [10.438, 13.534, 1.567], [13.721, 1.995, 9.318], [12.073, 7.309, 2.219], [7.839, 13.183, 5.784], [5.095, 2.91, 2.293]], "In": [[4.937, 4.592, 10.588], [1.393, 11.145, 5.182], [5.027, 11.127, 3.185], [0.533, 10.568, 1.786], [12.152, 8.516, 12.723], [10.486, 6.085, 5.348], [6.356, 7.784, 13.106]], "Se": [[8.27, 8.77, 2.451], [2.056, 0.282, 13.106], [12.364, 4.523, 4.395], [10.048, 13.078, 10.5], [7.462, 1.659, 10.574], [12.839, 5.497, 9.789], [9.205, 2.53, 6.105], [4.223, 11.706, 11.706], [9.059, 0.717, 0.046], [7.313, 12.388, 3.594], [3.861, 8.354, 13.088], [12.164, 1.032, 2.051], [0.066, 9.957, 7.185], [0.169, 7.221, 12.096], [4.803, 8.751, 4.241], [5.314, 7.519, 8.163], [13.312, 13.771, 8.757], [5.567, 2.995, 12.59], [3.906, 10.843, 6.633], [3.776, 5.962, 3.246], [6.733, 5.717, 0.603], [6.516, 12.831, 9.151], [0.949, 10.805, 13.361], [7.344, 2.083, 2.991], [4.655, 0.716, 1.519], [13.006, 11.769, 3.567], [10.343, 6.609, 12.61], [11.988, 9.435, 1.05], [0.31, 4.155, 0.131], [11.626, 14.094, 5.799], [1.773, 13.547, 6.35], [11.413, 12.42, 13.742], [5.799, 10.826, 0.702], [5.626, 3.759, 8.208], [6.096, 0.675, 6.184], [2.607, 5.496, 11.009], [10.845, 10.761, 7.383], [10.478, 4.132, 0.899], [12.075, 10.223, 10.78], [8.021, 8.797, 5.841], [2.668, 9.229, 9.735], [13.134, 1.56, 11.697], [11.479, 8.367, 4.361], [9.675, 5.869, 7.755], [8.648, 5.634, 3.509], [5.781, 13.258, 12.589], [0.991, 8.682, 3.636], [1.254, 5.914, 5.768], [1.959, 2.034, 9.683], [2.594, 12.094, 2.93], [0.345, 2.417, 6.391], [7.072, 6.09, 11.091], [8.393, 9.424, 12.956], [3.639, 2.805, 4.28], [8.817, 8.862, 9.504], [10.079, 3.622, 10.593]]}}, "run_times": ["melt and quench on a learned NEP in LAMMPS, and an anneal on PET-MAD-S 1.6, 6 runs (98 to 102 atoms): 1,173 to 1,727 s each on 4 vCPUs (AMD EPYC).", "r²SCAN+rVV10 relaxation in VASP, 6 runs (98 to 102 atoms): 370 to 1,596 s each on 16 vCPUs (AMD EPYC, Intel Xeon).", "r²SCAN response to a field in VASP, 4 runs (98 to 102 atoms): 1,852 to 2,318 s each on 16 vCPUs (AMD EPYC).", "r²SCAN+rVV10 force constants in VASP, 4 runs (98 to 102 atoms): 454 to 1,178 s each on 16 vCPUs (AMD EPYC, Intel Xeon).", "r²SCAN+rVV10 elastic constants in VASP, 6 runs (98 to 102 atoms): 472 to 1,207 s each on 16 vCPUs (AMD EPYC, Intel Xeon).", "HSE06 levels in VASP, 4 runs (98 to 102 atoms): 189 to 300 s each on 16 vCPUs (AMD EPYC, Intel Xeon).", "r²SCAN optical spectrum in VASP, 4 runs (98 to 102 atoms): 477 to 666 s each on 16 vCPUs (AMD EPYC)."]}